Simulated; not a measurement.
{"formula": "Sr2GdRuO6", "space_group": "I4/m", "property": "relaxed structure and formation energy", "method": {"name": "r²SCAN", "program": "dft", "known_error": "On oxides and halides in our tests, it missed measured formation enthalpies by 0.07 eV per atom and volumes by 1% on average. Its competing phases and elements may have used any of our builds. Put on one zero, their energies agreed within 0.13 meV per atom in nine of ten, but about one magnetic run in fifty ended in another state."}, "notes": ["A learned potential took the relaxation's first steps, and DFT finished it. No distortion of lower symmetry was looked for, except any that an order of spins or orbitals brings, so the crystal may be unstable against one.", "The hull is built from a list of measured and predicted phases of these elements, in the same method. Most of those were relaxed by a learned potential and then loosely by DFT, which in a few left the potential's cell as it was.", "In our tests the cohesive energies of 22 transition metals missed by 0.4 eV per atom on average, and a compound carries its elements' errors in proportion.", "A label such as O1 counts that element's sites, in the structure's order.", "A real form can lie above another if it is made at high pressure or temperature. DFT can also misrank two forms, as r²SCAN puts rutile above anatase, and hcp Co above bcc.", "Its gap is called direct or indirect in the zone of the magnetic cell, which is twice as large as the crystal's primitive cell and folds its bands.", "The calculation leaves out spin–orbit coupling, which is strong on Ru, and can change or remove the moments, and with them the order and any gap.", "r²SCAN can choose the wrong magnetic order, or give one to a crystal that really has none."], "caution": "Some of these results are doubtful; see the notes after them.", "structure": {"cell": {"a": 5.773, "c": 8.365}, "sites": [["Sr", "4d", 0, 0.5, 0.25], ["Gd", "2a", 0, 0, 0], ["Ru", "2b", 0, 0, 0.5], ["O", "4e", 0, 0, 0.2665], ["O", "8h", 0.2095, 0.3278, 0]], "relaxed_in": "r²SCAN", "before_relaxation": {"source": "a calculated one from the Materials Project", "space_group": "I4/m", "cell": {"a": 5.835, "c": 8.444}, "sites": [["Sr", "4d", 0, 0.5, 0.25], ["Gd", "2a", 0, 0, 0], ["Ru", "2b", 0, 0, 0.5], ["O", "4e", 0, 0, 0.2656], ["O", "8h", 0.2082, 0.3267, 0]]}}, "values": {"formation_energy_eV_per_atom": -2.672, "energy_above_hull_meV_per_atom": 12, "cohesive_energy_eV_per_atom": 5.77, "band_gap_eV": 1.04, "gap_is_direct": false, "least_direct_gap_eV": 1.31, "density_g_per_cm3": 6.31, "volume_Å3_per_atom": 13.94, "magnetic_order": "antiferromagnetic", "kind_of_order_is_decided_in_this_method": true, "net_moment_μB_per_formula_unit": 0.0, "dimensions_of_bonding": 3, "is_polar": false, "nearest_neighbours_Å": {"Ru–O": 1.95, "Gd–O": 2.23, "Sr–O": 2.61}, "neighbours": {"Sr": "12 O (4 at 2.61, 4 at 2.89 and 4 at 3.28 Å) [distorted SrO₁₂ cuboctahedron]", "Gd": "6 O (2 at 2.23 and 4 at 2.25 Å) [GdO₆ octahedron]", "Ru": "6 O at 1.95 Å [RuO₆ octahedron]", "O1": "1 Ru at 1.95 Å, 1 Gd at 2.23 Å and 4 Sr at 2.89 Å", "O2": "1 Ru at 1.95 Å, 1 Gd at 2.25 Å and 4 Sr (2 at 2.61 and 2 at 3.28 Å)"}, "shortest_distances_of_other_pairs_Å": {"Sr–Gd": 3.56, "Sr–Ru": 3.56}, "lowest_mixture_of_other_formulas": [{"formula": "Sr4Ru2O9", "space_group": "P321", "share_of_atoms": 0.75, "formation_energy_eV_per_atom": -2.319, "structure_is_from": "the Materials Project"}, {"formula": "Gd2O3", "space_group": "Ia-3", "share_of_atoms": 0.25, "formation_energy_eV_per_atom": -3.722, "structure_is_from": "the Materials Project"}], "energy_above_that_mixture_meV_per_atom": -3}, "notes_on_the_results": {"notes": ["Through its 12 O, Sr shares faces with 6 Sr, 4 Gd and 4 Ru, and corners with 12 Sr. Through its 6 O, Gd shares faces with 8 Sr, and corners with 6 Ru. Through its 6 O, Ru shares faces with 8 Sr, and corners with 6 Gd.", "The formation energy is relative to fcc Sr (ferromagnetic in r²SCAN, unlike the real metal; the moments lower that metal by about 8 meV per Sr atom), ferromagnetic hcp Gd, hcp Ru and O₂ molecules.", "The crystal lies 12 meV per atom above another structure of this formula, one from the Materials Project in space group P2_1/c. That structure has a formation energy of −2.684 eV per atom and 13.9 Å³ per atom, and is listed with 20 atoms in its primitive cell. On its own mesh of k-points, that structure's gap is 1.1 eV in r²SCAN (a full calculation may find another magnetic order, and a gap that differs by about 1 eV). The Materials Project or the COD lists a sample in that space group.", "The relaxed crystal is itself among the listed phases, one from the Materials Project, and the Materials Project or the COD lists a sample in its space group.", "Without a U, the gap in r²SCAN of a compound with moments on an open d shell can be several times too narrow."]}, "run_times": {"relaxation_and_ground_state": ["r²SCAN single point, 8 runs (spin-polarised): from 5 s (10 atoms, 4×4×4 k-mesh) to 22 s (10 atoms, 300 k-points) on 4 vCPUs (AMD EPYC), summing to 2.0 min.", "r²SCAN single point, 5 runs (spin-polarised): from 9 s to 15 s (both of those: 20 atoms, 64 k-points, light settings) on 16 vCPUs (AMD EPYC), summing to 57 s.", "r²SCAN relaxation, 2 runs (spin-polarised): 10 s (10 atoms, 5×5×5 k-mesh, 5 steps) and 16 s (20 atoms, 150 k-points, 4 steps) on 16 vCPUs (AMD EPYC).", "r²SCAN single point with band energies, 2 runs (20 atoms, 150 k-points, spin-polarised): 14 s (bands at 12 k-points) and 22 s (bands at 55 k-points) on 16 vCPUs (AMD EPYC).", "Together these used 40 vCPU-minutes."]}}